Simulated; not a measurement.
{"formula": "Ni2PdNpO8", "space_group": "Cmmm", "property": "plasma frequency and Fermi velocity", "method": {"name": "r²SCAN+U (U = 2.4 eV on Ni and 1 eV on Np)", "program": "The DFT code and BoltzTraP2 26.3.1", "known_error": "In our tests on 28 metals, its plasma frequencies missed the measured ones by 13% in the median and were mostly too high, most of all in the magnets Fe and FeSn, at 1.7 and 2.6 times the measured."}, "notes": ["BoltzTraP2 interpolated the bands from 260 irreducible k-points. The sums over the Fermi surface are at 300 K, without spin–orbit coupling. The plasma frequency is Drude's, unscreened. All electrons are taken to have one mean free path λ, which isn't calculated. Correlations that make electrons heavier are left out.", "In reality an actinide's 5f bands are much changed by spin–orbit coupling and by correlation, which are left out, so these figures are only a rough guide wherever those bands reach the Fermi level.", "These figures depend on the U, and this method can leave a real Mott insulator metallic.", "These are the figures of the magnetic order that is given, and can change much with that order.", "The remaining notes are on the crystal's structure and ground state.", "The ground state's moments on neptunium are the spins alone, without the orbital moments that spin–orbit coupling brings. The real moments on neptunium, and their order, may be quite different, or they may vanish.", "r²SCAN+U can choose the wrong magnetic order, or give one to a crystal that really has none."], "caution": "Some of these results are doubtful; see the notes after them.", "values": {"plasma_frequency_eV": 1.32, "rms_fermi_velocity_1e5_m_per_s": 2.14, "resistivity_times_mean_free_path_1e-16_ohm_m2": 66.8, "lowest_plasma_frequency_eV": 1.01, "highest_plasma_frequency_eV": 1.52, "resistivity_times_mean_free_path_along_best_axis_1e-16_ohm_m2": 48.6, "resistivity_times_mean_free_path_along_worst_axis_1e-16_ohm_m2": 114, "spin_polarisation_of_current_percent": 100}, "structure": {"cell": {"a": 6.425, "b": 6.699, "c": 6.182}, "sites": [["Ni", "4k", 0, 0, 0.2415], ["Pd", "2b", 0.5, 0, 0], ["Np", "2c", 0.5, 0, 0.5], ["O", "4g", 0.1972, 0, 0], ["O", "4h", 0.1873, 0, 0.5], ["O", "8n", 0, 0.3016, 0.2424]], "relaxed_in": "r²SCAN+U (U = 2.4 eV on Ni and 1 eV on Np)", "starting_structure": "a calculated one from the Alexandria database"}, "ground_state": {"method": "r²SCAN+U", "program": "dft", "energy_above_hull_meV_per_atom": 96, "magnetic_order": "ferromagnetic"}, "notes_on_the_results": {"notes": ["The plasma frequency is 1.52 eV along a, 1.38 along c and 1.01 along b, with a root mean square of 1.32.", "The resistivity times λ is 48.6 × 10⁻¹⁶ Ω m² along a, 64.1 along c and 114 along b, with a harmonic mean of 66.8.", "The mean plasma frequency is 1.32 eV for the majority spin and 0.02 eV for the minority spin, which add in squares. In these sums the two spins have 0.16 and 0.00 states per eV and atom. With one relaxation time, the current's spin polarisation is 100%, in favour of the majority spin.", "In this method it has few carriers, whose number rests on a slight overlap of the bands, so these figures are only rough.", "The remaining notes are on the crystal's structure and ground state.", "The crystal comes out as a metal with its U, which suits insulators: a U favours moments, and an order of charges or orbitals that would open a gap can be missed."]}, "run_times": {"this_property": ["r²SCAN+U single point with band energies, 3 runs (12 atoms, 640 k-points, spin-polarised): from 31 s (bands at 260 k-points) to 1.7 min (bands at 320 k-points) on 16 vCPUs, summing to 3.4 min.", "BoltzTraP2, band interpolation and Boltzmann transport, 2 runs (12 atoms, 6 bands): 4 s (111 irreducible k-points) and 5 s (260 irreducible k-points) on 4 vCPUs (AMD EPYC).", "Together these used 54 vCPU-minutes."]}}